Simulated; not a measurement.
{"material": "amorphous Ta₂O₅ on InGaAs₂", "family": "amorphous insulators on silicon, germanium and other cubic channels", "design": {"channel": "InGaAs2", "host": "Ta", "guest": null, "share": 0.2, "nitrogen": 0}, "what": "one periodic stack of amorphous Ta₂O₅ and InGaAs₂(001), with two interfaces", "formula": "Ga24In24Ta38As40O107", "method": "A stack is periodic, with two abrupt interfaces on InGaAs₂(001), and has no native oxide, interlayer, hydrogen or fixed charge. Both of the channel's faces end in Ga and In. The insulator has just enough extra anions to take the electrons of the faces' cut bonds. The channel is an unstrained, ordered cell of eight atoms, and not a random alloy. The insulator was melted and quenched between the faces by the learned potential PET-MAD, with every mass set to 25 u, under restraints that keep the channel whole, its back bonds free of anions, the anions apart and the film unpolarised. Then r²SCAN relaxed it for up to about eight steps at one k-point, with the channel's inner planes held, and lined up the two sides by the potentials at their atoms. The insulator's edges are medians over 6 cells of the glass alone, which PET-MAD quenched and r²SCAN relaxed. They are from PBE0 with 1/ε∞ of exact exchange, in one snapshot of PET-MAD's zero-point and 300 K vibrations. The channel's edges are HSE06's at r²SCAN's lattice, with the valence edge raised as spin–orbit coupling raises r²SCAN's. The code is our DFT code, but for the channel's lattice and spin–orbit shift and the glass's ε∞, which are VASP's.", "check_against_measurements": {"summary": "This method failed its check, against internal photoemission from one group on 12 channels and photoemission from seven groups on silicon. Between channels, a change in the insulator's conduction edge over the channel's valence edge was 0.68 eV off (root mean square), where 0.5 was allowed and predicting no change gives 0.70. A change of insulator was 0.69 eV off for electrons, against 0.64, and 0.87 for holes, against 0.92. Without silica, both were about twice as far off as predicting no change. Against internal photoemission, the conduction edges of insulators other than silica lay 0.5 eV too low on silicon, on average, and 0.5 eV too high on germanium. Barriers for holes were 0.7 eV too high on average, and Al₂O₃'s and HfO₂'s on silicon 0.9 to 2.3 eV too high. Nine of the alloy channels weren't compared, SiGe among them. The channel's gap, which the barrier for electrons subtracts, is unchecked, as are the density, the permittivity and the bonds.", "properties": {}}, "caveats": ["The potential feels no long-range field, and it sets where the ions near the interface end up, and so the interface's dipole. Melting eight pairs again in r²SCAN moved their mean barriers by up to 0.7 eV, and the standard errors leave that out.", "A stack has a gap if r²SCAN gives it over 0.3 eV at its one k-point. The others are averaged in, and the mean is unsound if they are the majority.", "By our own rule, a cell is partly crystallised if its cations' strongest Bragg peak is over half a perfect crystal's. Glassy ones have 0.15 to 0.4 of it, and some lie between.", "The hybrid's gaps of these glasses can miss those of real films by about 2 eV either way. Silica's is 9.9 eV against a measured 8.9 (Afanas'ev and Stesmans, 2000)."], "this_stack": {"electron_barrier_ev": 1.909, "hole_barrier_ev": 3.249, "r2scan_gap_at_one_k_point_ev": 1.499}, "mean_of_all_stacks": {"electron_barrier_ev": 2.095, "hole_barrier_ev": 3.063, "percent_with_a_gap": 100.0}, "partly_crystallised": false, "strongest_bragg_peak_of_the_cations": 0.203, "mean_atom_of_the_channel_faces": {"bonds_to_insulator_anions": 2.25, "bonds_to_insulator_cations": 0.062, "bonds_along_the_face": 0.0, "share_with_under_four_bonds": 0.0}, "largest_force_left_ev_angstrom": 0.066, "quench_ps": 13.8, "structure_from_learned_potential": {"lattice_angstrom": [[11.782, 0.0, 0.0], [0.0, 11.782, 0.0], [0.0, 0.0, 32.341]], "sites_fractional": [["Ga", 0.9688, 0.9486, 0.4597], ["In", 0.2743, 0.2881, 0.4594], ["Ga", 0.9989, 0.5263, 0.4617], ["In", 0.2335, 0.7069, 0.4618], ["Ga", 0.5086, 0.0262, 0.4512], ["In", 0.7209, 0.217, 0.4561], ["Ga", 0.4909, 0.4692, 0.4461], ["In", 0.747, 0.7389, 0.4461], ["As", 0.1058, 0.3779, 0.4164], ["As", 0.3776, 0.1372, 0.4098], ["As", 0.1129, 0.8559, 0.4144], ["As", 0.3838, 0.6203, 0.41], ["As", 0.6124, 0.3492, 0.4033], ["As", 0.8857, 0.1125, 0.4173], ["As", 0.6093, 0.8773, 0.4091], ["As", 0.8879, 0.6192, 0.4053], ["Ga", 0.0008, 0.2491, 0.3682], ["In", 0.2438, 0.9946, 0.3679], ["Ga", 0.0014, 0.749, 0.3631], ["In", 0.242, 0.4951, 0.3663], ["Ga", 0.4916, 0.2416, 0.36], ["In", 0.7518, 0.0004, 0.3653], ["Ga", 0.4942, 0.7488, 0.3643], ["In", 0.7446, 0.4915, 0.3639], ["As", 0.1151, 0.125, 0.3188], ["As", 0.385, 0.375, 0.3188], ["As", 0.1151, 0.625, 0.3188], ["As", 0.385, 0.875, 0.3188], ["As", 0.6151, 0.125, 0.3188], ["As", 0.885, 0.375, 0.3188], ["As", 0.6151, 0.625, 0.3188], ["As", 0.885, 0.875, 0.3188], ["Ga", 0.0, 0.0, 0.2732], ["In", 0.25, 0.25, 0.2732], ["Ga", 0.0, 0.5, 0.2732], ["In", 0.25, 0.75, 0.2732], ["Ga", 0.5, 0.0, 0.2732], ["In", 0.75, 0.25, 0.2732], ["Ga", 0.5, 0.5, 0.2732], ["In", 0.75, 0.75, 0.2732], ["As", 0.1151, 0.375, 0.2277], ["As", 0.385, 0.125, 0.2277], ["As", 0.1151, 0.875, 0.2277], ["As", 0.385, 0.625, 0.2277], ["As", 0.6151, 0.375, 0.2277], ["As", 0.885, 0.125, 0.2277], ["As", 0.6151, 0.875, 0.2277], ["As", 0.885, 0.625, 0.2277], ["Ga", 0.0, 0.25, 0.1821], ["In", 0.25, 0.0, 0.1821], ["Ga", 0.0, 0.75, 0.1821], ["In", 0.25, 0.5, 0.1821], ["Ga", 0.5, 0.25, 0.1821], ["In", 0.75, 0.0, 0.1821], ["Ga", 0.5, 0.75, 0.1821], ["In", 0.75, 0.5, 0.1821], ["As", 0.1151, 0.125, 0.1366], ["As", 0.385, 0.375, 0.1366], ["As", 0.1151, 0.625, 0.1366], ["As", 0.385, 0.875, 0.1366], ["As", 0.6151, 0.125, 0.1366], ["As", 0.885, 0.375, 0.1366], ["As", 0.6151, 0.625, 0.1366], ["As", 0.885, 0.875, 0.1366], ["Ga", 0.0013, 0.004, 0.0933], ["In", 0.256, 0.2451, 0.0905], ["Ga", 0.998, 0.4996, 0.0916], ["In", 0.2539, 0.7496, 0.0893], ["Ga", 0.5063, 0.9903, 0.0918], ["In", 0.7517, 0.2523, 0.09], ["Ga", 0.5022, 0.4946, 0.0913], ["In", 0.7479, 0.7507, 0.0905], ["As", 0.1124, 0.369, 0.0468], ["As", 0.4072, 0.1258, 0.0479], ["As", 0.1392, 0.9109, 0.0518], ["As", 0.3817, 0.6045, 0.046], ["As", 0.6301, 0.3899, 0.0434], ["As", 0.8841, 0.1214, 0.045], ["As", 0.6093, 0.8645, 0.0415], ["As", 0.8882, 0.6315, 0.0456], ["Ga", 0.9736, 0.2697, 0.0025], ["In", 0.2847, 0.0295, 0.9927], ["Ga", 0.0104, 0.7835, 0.0186], ["In", 0.1993, 0.5271, 0.0018], ["Ga", 0.539, 0.239, 0.0037], ["In", 0.7568, 0.9873, 0.001], ["Ga", 0.4996, 0.7162, 0.9985], ["In", 0.7476, 0.5285, 0.9932], ["O", 0.9965, 0.255, 0.9415], ["Ta", 0.2975, 0.6785, 0.5749], ["Ta", 0.0912, 0.0373, 0.7517], ["Ta", 0.5978, 0.1363, 0.5545], ["O", 0.5151, 0.7742, 0.8961], ["O", 0.4268, 0.6116, 0.6862], ["O", 0.4079, 0.9436, 0.8562], ["Ta", 0.2718, 0.8363, 0.7576], ["Ta", 0.6845, 0.1272, 0.9159], ["O", 0.8685, 0.3145, 0.7079], ["O", 0.6498, 0.8857, 0.6832], ["O", 0.4986, 0.1709, 0.6844], ["O", 0.0677, 0.9854, 0.5014], ["O", 0.7468, 0.1864, 0.5647], ["Ta", 0.1778, 0.489, 0.9003], ["Ta", 0.4645, 0.1576, 0.7443], ["Ta", 0.5816, 0.5779, 0.6836], ["O", 0.2786, 0.1002, 0.6429], ["O", 0.7708, 0.0003, 0.9361], ["Ta", 0.3037, 0.9564, 0.6162], ["O", 0.4264, 0.3164, 0.9733], ["O", 0.5995, 0.1096, 0.492], ["Ta", 0.8114, 0.8598, 0.8195], ["O", 0.8673, 0.7884, 0.7026], ["O", 0.9652, 0.0552, 0.712], ["O", 0.0289, 0.4837, 0.8807], ["O", 0.6195, 0.4864, 0.5559], ["O", 0.6808, 0.868, 0.7795], ["Ta", 0.3785, 0.7856, 0.8567], ["Ta", 0.6156, 0.4032, 0.7756], ["O", 0.2713, 0.4046, 0.7824], ["O", 0.4234, 0.1311, 0.8037], ["O", 0.1793, 0.8717, 0.6298], ["Ta", 0.784, 0.8122, 0.6479], ["O", 0.0188, 0.0163, 0.9217], ["O", 0.7512, 0.6734, 0.5096], ["Ta", 0.7025, 0.4079, 0.8827], ["O", 0.6116, 0.0842, 0.613], ["O", 0.2739, 0.6443, 0.7601], ["O", 0.2541, 0.5792, 0.941], ["O", 0.3822, 0.814, 0.5883], ["O", 0.3383, 0.7397, 0.518], ["O", 0.0141, 0.9826, 0.5872], ["O", 0.6322, 0.5561, 0.8829], ["Ta", 0.778, 0.815, 0.5365], ["O", 0.2195, 0.3404, 0.91], ["O", 0.0272, 0.1953, 0.8629], ["Ta", 0.2234, 0.7657, 0.9503], ["O", 0.5967, 0.828, 0.5238], ["O", 0.8411, 0.8704, 0.4795], ["O", 0.7683, 0.9783, 0.5501], ["O", 0.4345, 0.8343, 0.7649], ["O", 0.7141, 0.7656, 0.8517], ["Ta", 0.2598, 0.6311, 0.6894], ["O", 0.0599, 0.3939, 0.7579], ["Ta", 0.2018, 0.34, 0.7338], ["O", 0.7976, 0.1541, 0.8747], ["O", 0.3386, 0.2449, 0.7318], ["O", 0.1377, 0.6987, 0.9969], ["O", 0.899, 0.8909, 0.8669], ["O", 0.9236, 0.5679, 0.7413], ["Ta", 0.1011, 0.1424, 0.911], ["O", 0.9339, 0.7947, 0.5501], ["O", 0.2668, 0.7501, 0.8934], ["O", 0.4102, 0.9338, 0.4804], ["Ta", 0.9779, 0.724, 0.734], ["O", 0.2601, 0.6349, 0.6305], ["O", 0.6261, 0.4578, 0.7183], ["O", 0.2469, 0.0061, 0.5645], ["O", 0.3539, 0.3444, 0.6103], ["O", 0.9095, 0.7717, 0.7879], ["O", 0.5859, 0.2521, 0.7595], ["Ta", 0.8625, 0.0777, 0.5822], ["O", 0.2605, 0.811, 0.8156], ["O", 0.0483, 0.7741, 0.9267], ["O", 0.1966, 0.1898, 0.5046], ["O", 0.8862, 0.265, 0.791], ["O", 0.1174, 0.5973, 0.4849], ["O", 0.8945, 0.1748, 0.632], ["Ta", 0.7206, 0.4924, 0.5081], ["O", 0.9612, 0.1476, 0.5444], ["O", 0.4004, 0.093, 0.942], ["O", 0.7985, 0.5052, 0.9302], ["O", 0.6949, 0.6655, 0.6583], ["Ta", 0.9038, 0.4094, 0.7536], ["O", 0.1408, 0.2142, 0.5868], ["O", 0.6227, 0.5423, 0.4664], ["O", 0.2531, 0.997, 0.7535], ["O", 0.7052, 0.3386, 0.5002], ["O", 0.7394, 0.7789, 0.5922], ["O", 0.2445, 0.4752, 0.7044], ["O", 0.3844, 0.5436, 0.5668], ["Ta", 0.119, 0.0951, 0.5388], ["O", 0.1566, 0.2992, 0.6739], ["Ta", 0.5729, 0.0394, 0.6657], ["Ta", 0.4083, 0.1022, 0.8603], ["Ta", 0.9374, 0.4137, 0.9275], ["Ta", 0.3444, 0.2384, 0.9337], ["O", 0.2485, 0.1165, 0.8811], ["Ta", 0.5785, 0.8434, 0.7391], ["Ta", 0.0392, 0.8241, 0.5928], ["O", 0.2886, 0.7895, 0.7017], ["O", 0.206, 0.9194, 0.9546], ["O", 0.4825, 0.483, 0.7844], ["O", 0.5242, 0.0086, 0.7309], ["O", 0.7942, 0.7641, 0.9264], ["O", 0.1457, 0.7183, 0.5667], ["O", 0.722, 0.1107, 0.6924], ["O", 0.4312, 0.657, 0.8284], ["O", 0.199, 0.1715, 0.9611], ["O", 0.3697, 0.7718, 0.9734], ["Ta", 0.6543, 0.7041, 0.9035], ["O", 0.2523, 0.5327, 0.8506], ["O", 0.7679, 0.4541, 0.7825], ["Ta", 0.3354, 0.5453, 0.7995], ["O", 0.596, 0.6891, 0.7294], ["O", 0.9435, 0.7643, 0.6315], ["O", 0.8532, 0.3676, 0.8754], ["O", 0.6364, 0.1403, 0.9753], ["O", 0.912, 0.8754, 0.9868], ["O", 0.6304, 0.3603, 0.8343], ["O", 0.5674, 0.0823, 0.8822], ["O", 0.0982, 0.6653, 0.7007], ["Ta", 0.4887, 0.4282, 0.5848], ["Ta", 0.8653, 0.1608, 0.6871], ["O", 0.8188, 0.9616, 0.6319], ["O", 0.5449, 0.4744, 0.6348], ["O", 0.6153, 0.6562, 0.9647], ["O", 0.0272, 0.0512, 0.8024], ["O", 0.443, 0.9543, 0.6493], ["O", 0.1299, 0.1869, 0.7445], ["O", 0.3978, 0.3946, 0.4812], ["O", 0.0916, 0.8532, 0.7476], ["O", 0.4795, 0.0127, 0.5573], ["Ta", 0.9238, 0.8659, 0.9257], ["Ta", 0.9018, 0.1484, 0.8285], ["O", 0.8147, 0.022, 0.8081], ["Ta", 0.4511, 0.8719, 0.5303], ["O", 0.8787, 0.4887, 0.4955], ["O", 0.6579, 0.2966, 0.9197], ["O", 0.0668, 0.4806, 0.9538], ["Ta", 0.2369, 0.2487, 0.6285], ["O", 0.5225, 0.2706, 0.564], ["O", 0.8743, 0.3807, 0.9845], ["O", 0.4246, 0.2559, 0.8835]]}, "structure_after_r2scan": {"lattice_angstrom": [[11.782, 0.0, 0.0], [0.0, 11.782, 0.0], [0.0, 0.0, 32.341]], "sites_fractional": [["Ga", 0.9677, 0.9522, 0.4584], ["In", 0.2766, 0.2951, 0.4582], ["Ga", 0.0003, 0.5283, 0.4612], ["In", 0.2349, 0.7086, 0.4608], ["Ga", 0.5085, 0.028, 0.4505], ["In", 0.7181, 0.2163, 0.4556], ["Ga", 0.4957, 0.4725, 0.4447], ["In", 0.7413, 0.7371, 0.446], ["As", 0.1053, 0.3791, 0.4155], ["As", 0.3771, 0.1398, 0.4096], ["As", 0.1133, 0.8573, 0.4144], ["As", 0.3858, 0.6232, 0.4095], ["As", 0.614, 0.3498, 0.4023], ["As", 0.886, 0.1158, 0.4169], ["As", 0.6079, 0.8781, 0.4089], ["As", 0.8885, 0.623, 0.4057], ["Ga", 0.0015, 0.2503, 0.3674], ["In", 0.2444, 0.9949, 0.3681], ["Ga", 0.0023, 0.7503, 0.363], ["In", 0.2432, 0.4963, 0.3662], ["Ga", 0.4917, 0.2419, 0.3596], ["In", 0.7526, 0.0011, 0.3655], ["Ga", 0.4949, 0.7495, 0.3636], ["In", 0.7474, 0.4937, 0.3642], ["As", 0.1151, 0.125, 0.3188], ["As", 0.385, 0.375, 0.3188], ["As", 0.1151, 0.625, 0.3188], ["As", 0.385, 0.875, 0.3188], ["As", 0.6151, 0.125, 0.3188], ["As", 0.885, 0.375, 0.3188], ["As", 0.6151, 0.625, 0.3188], ["As", 0.885, 0.875, 0.3188], ["Ga", 0.0, 0.0, 0.2732], ["In", 0.25, 0.25, 0.2732], ["Ga", 0.0, 0.5, 0.2732], ["In", 0.25, 0.75, 0.2732], ["Ga", 0.5, 0.0, 0.2732], ["In", 0.75, 0.25, 0.2732], ["Ga", 0.5, 0.5, 0.2732], ["In", 0.75, 0.75, 0.2732], ["As", 0.1151, 0.375, 0.2277], ["As", 0.385, 0.125, 0.2277], ["As", 0.1151, 0.875, 0.2277], ["As", 0.385, 0.625, 0.2277], ["As", 0.6151, 0.375, 0.2277], ["As", 0.885, 0.125, 0.2277], ["As", 0.6151, 0.875, 0.2277], ["As", 0.885, 0.625, 0.2277], ["Ga", 0.0, 0.25, 0.1821], ["In", 0.25, 0.0, 0.1821], ["Ga", 0.0, 0.75, 0.1821], ["In", 0.25, 0.5, 0.1821], ["Ga", 0.5, 0.25, 0.1821], ["In", 0.75, 0.0, 0.1821], ["Ga", 0.5, 0.75, 0.1821], ["In", 0.75, 0.5, 0.1821], ["As", 0.1151, 0.125, 0.1366], ["As", 0.385, 0.375, 0.1366], ["As", 0.1151, 0.625, 0.1366], ["As", 0.385, 0.875, 0.1366], ["As", 0.6151, 0.125, 0.1366], ["As", 0.885, 0.375, 0.1366], ["As", 0.6151, 0.625, 0.1366], ["As", 0.885, 0.875, 0.1366], ["Ga", 0.0008, 0.0049, 0.0927], ["In", 0.2541, 0.2468, 0.0901], ["Ga", 0.9974, 0.5001, 0.0914], ["In", 0.252, 0.7524, 0.0896], ["Ga", 0.5052, 0.9919, 0.0912], ["In", 0.7513, 0.253, 0.0898], ["Ga", 0.4993, 0.4976, 0.0911], ["In", 0.7465, 0.7519, 0.0904], ["As", 0.1118, 0.3717, 0.0456], ["As", 0.4042, 0.1265, 0.0465], ["As", 0.1404, 0.9139, 0.0505], ["As", 0.3779, 0.6075, 0.0453], ["As", 0.6266, 0.3907, 0.0434], ["As", 0.8841, 0.1232, 0.0437], ["As", 0.6077, 0.8665, 0.0411], ["As", 0.8884, 0.6332, 0.0455], ["Ga", 0.9732, 0.2725, 0.0015], ["In", 0.2837, 0.032, 0.9896], ["Ga", 0.009, 0.7866, 0.018], ["In", 0.1968, 0.5322, 0.0008], ["Ga", 0.5362, 0.241, 0.0032], ["In", 0.7549, 0.989, 0.0], ["Ga", 0.495, 0.7219, 0.9985], ["In", 0.7506, 0.524, 0.9944], ["O", 0.9949, 0.26, 0.9396], ["Ta", 0.2972, 0.6835, 0.5744], ["Ta", 0.0881, 0.0362, 0.7508], ["Ta", 0.5913, 0.14, 0.5545], ["O", 0.5134, 0.7806, 0.894], ["O", 0.4235, 0.5979, 0.6848], ["O", 0.3987, 0.9473, 0.854], ["Ta", 0.2707, 0.8366, 0.7568], ["Ta", 0.6792, 0.1286, 0.9151], ["O", 0.8745, 0.3154, 0.7067], ["O", 0.6506, 0.891, 0.6828], ["O", 0.4989, 0.1761, 0.685], ["O", 0.0636, 0.9951, 0.5003], ["O", 0.74, 0.19, 0.5625], ["Ta", 0.1748, 0.497, 0.8991], ["Ta", 0.4632, 0.1607, 0.7459], ["Ta", 0.5827, 0.5787, 0.6822], ["O", 0.2929, 0.112, 0.6371], ["O", 0.7678, 0.0024, 0.9348], ["Ta", 0.314, 0.9664, 0.6119], ["O", 0.424, 0.318, 0.972], ["O", 0.595, 0.1111, 0.4925], ["Ta", 0.8113, 0.8522, 0.8191], ["O", 0.8676, 0.7872, 0.7014], ["O", 0.9687, 0.0569, 0.7093], ["O", 0.0255, 0.4906, 0.8796], ["O", 0.6185, 0.4886, 0.5538], ["O", 0.6836, 0.8593, 0.7771], ["Ta", 0.3771, 0.7883, 0.8553], ["Ta", 0.6187, 0.4078, 0.7753], ["O", 0.2758, 0.4056, 0.7811], ["O", 0.4236, 0.1355, 0.8043], ["O", 0.1874, 0.8854, 0.6271], ["Ta", 0.7845, 0.8195, 0.6473], ["O", 0.0126, 0.0188, 0.9212], ["O", 0.755, 0.6758, 0.51], ["Ta", 0.6991, 0.4117, 0.8834], ["O", 0.6073, 0.0927, 0.6127], ["O", 0.276, 0.6418, 0.7585], ["O", 0.2541, 0.5834, 0.9402], ["O", 0.3855, 0.8162, 0.5869], ["O", 0.3428, 0.7415, 0.517], ["O", 0.0131, 0.9935, 0.5865], ["O", 0.6257, 0.5585, 0.8836], ["Ta", 0.7836, 0.82, 0.5352], ["O", 0.2153, 0.3478, 0.9083], ["O", 0.0196, 0.1916, 0.8608], ["Ta", 0.2217, 0.7703, 0.9488], ["O", 0.6022, 0.8362, 0.5216], ["O", 0.8409, 0.8713, 0.478], ["O", 0.7762, 0.9822, 0.5491], ["O", 0.4327, 0.8417, 0.7655], ["O", 0.7136, 0.7625, 0.8511], ["Ta", 0.2603, 0.6288, 0.6887], ["O", 0.059, 0.3916, 0.7618], ["Ta", 0.199, 0.3381, 0.7349], ["O", 0.7899, 0.1572, 0.873], ["O", 0.3362, 0.2437, 0.7316], ["O", 0.1345, 0.703, 0.9946], ["O", 0.9002, 0.8883, 0.8657], ["O", 0.9257, 0.5642, 0.7379], ["Ta", 0.0952, 0.1441, 0.9094], ["O", 0.9392, 0.8025, 0.5491], ["O", 0.2662, 0.7504, 0.8921], ["O", 0.4101, 0.9369, 0.48], ["Ta", 0.9777, 0.722, 0.7329], ["O", 0.2581, 0.6395, 0.6296], ["O", 0.6354, 0.4643, 0.7174], ["O", 0.2435, 0.0133, 0.5612], ["O", 0.3516, 0.3561, 0.6099], ["O", 0.9108, 0.7635, 0.7873], ["O", 0.5848, 0.2581, 0.759], ["Ta", 0.8623, 0.0876, 0.5808], ["O", 0.2558, 0.8057, 0.8141], ["O", 0.0469, 0.7761, 0.9249], ["O", 0.1936, 0.1978, 0.5026], ["O", 0.878, 0.2581, 0.7888], ["O", 0.1225, 0.5951, 0.4836], ["O", 0.8917, 0.1842, 0.6303], ["Ta", 0.722, 0.4962, 0.5068], ["O", 0.9581, 0.1592, 0.5432], ["O", 0.3941, 0.0981, 0.9353], ["O", 0.7948, 0.5083, 0.9303], ["O", 0.6919, 0.672, 0.657], ["Ta", 0.9048, 0.408, 0.7533], ["O", 0.1409, 0.2223, 0.5856], ["O", 0.6282, 0.5504, 0.4642], ["O", 0.2508, 0.9968, 0.7521], ["O", 0.7032, 0.3438, 0.4973], ["O", 0.745, 0.7858, 0.5916], ["O", 0.2311, 0.4743, 0.7036], ["O", 0.3866, 0.5497, 0.5658], ["Ta", 0.1173, 0.1045, 0.5374], ["O", 0.1564, 0.2922, 0.6751], ["Ta", 0.5736, 0.0471, 0.6662], ["Ta", 0.4027, 0.1051, 0.8617], ["Ta", 0.9358, 0.4184, 0.9261], ["Ta", 0.3386, 0.247, 0.9321], ["O", 0.2396, 0.1208, 0.8784], ["Ta", 0.5764, 0.8477, 0.7381], ["Ta", 0.0437, 0.8359, 0.592], ["O", 0.2927, 0.7862, 0.7013], ["O", 0.2045, 0.9249, 0.9505], ["O", 0.4858, 0.4881, 0.7823], ["O", 0.5255, 0.0135, 0.7312], ["O", 0.7918, 0.7661, 0.9251], ["O", 0.1477, 0.7286, 0.5648], ["O", 0.7223, 0.1163, 0.6923], ["O", 0.4321, 0.6608, 0.8267], ["O", 0.1961, 0.1753, 0.9588], ["O", 0.3672, 0.78, 0.9723], ["Ta", 0.6494, 0.7055, 0.9047], ["O", 0.2514, 0.5352, 0.849], ["O", 0.7724, 0.4567, 0.7828], ["Ta", 0.3378, 0.5474, 0.7988], ["O", 0.5834, 0.6945, 0.7261], ["O", 0.947, 0.7783, 0.6305], ["O", 0.85, 0.3719, 0.8753], ["O", 0.6317, 0.1414, 0.9742], ["O", 0.9098, 0.8771, 0.9858], ["O", 0.6301, 0.3674, 0.8337], ["O", 0.5626, 0.0836, 0.881], ["O", 0.0987, 0.6682, 0.6993], ["Ta", 0.4885, 0.4332, 0.5836], ["Ta", 0.8666, 0.1628, 0.6856], ["O", 0.816, 0.9706, 0.6321], ["O", 0.551, 0.476, 0.633], ["O", 0.6086, 0.664, 0.9634], ["O", 0.0186, 0.0441, 0.8006], ["O", 0.4459, 0.9586, 0.6488], ["O", 0.1279, 0.1871, 0.7468], ["O", 0.4013, 0.3995, 0.48], ["O", 0.0911, 0.8525, 0.7462], ["O", 0.4718, 0.0117, 0.5593], ["Ta", 0.9219, 0.8668, 0.9248], ["Ta", 0.8936, 0.1432, 0.8269], ["O", 0.8056, 0.0158, 0.8085], ["Ta", 0.454, 0.8715, 0.5288], ["O", 0.8803, 0.4907, 0.4952], ["O", 0.6527, 0.2983, 0.919], ["O", 0.0645, 0.4874, 0.9525], ["Ta", 0.2365, 0.2573, 0.6275], ["O", 0.5164, 0.275, 0.5625], ["O", 0.8733, 0.3826, 0.9834], ["O", 0.4167, 0.2635, 0.8814]]}, "definitions": "The barrier for holes is the channel's valence edge less the insulator's, and that for electrons is the insulator's conduction edge less the channel's. By our own rule, the glass's valence edge passes over one filled level for every 20 anions, which in oxides usually puts it 0.2 to 0.7 eV under the highest, and with nitrogen can put it further. Its conduction edge passes over up to as many empty levels that are spread over fewer than ten atoms.", "run_times": ["r²SCAN and HSE06 on the channel's crystal in our DFT code (8 atoms): 279 s on 16 vCPUs (AMD EPYC).", "melt, quench and vibrations of the glass with PET-MAD, 6 runs (98 atoms): 900 to 1,981 s each on 4 vCPUs (AMD EPYC, Intel Xeon).", "r²SCAN relaxation of the glass in our DFT code, 6 runs (98 atoms): 135 to 507 s each on 16 vCPUs (AMD EPYC, Intel Xeon).", "levels of the glass in our DFT code, once with HSE06 and twice with dielectric-dependent PBE0, 6 runs (98 atoms): 205 to 414 s each on 16 vCPUs (AMD EPYC).", "melt and quench of the insulator on the channel with PET-MAD, 10 runs (233 atoms): 737 to 1,172 s each on 16 vCPUs (AMD EPYC, Intel Xeon).", "r²SCAN relaxation of the stack in our DFT code, 10 runs (233 atoms): 228 to 781 s each on 16 vCPUs (AMD EPYC, Intel Xeon)."]}